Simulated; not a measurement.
{"formula": "Ba5Zn6", "space_group": "Cmmm", "property": "Bader charges", "method": {"name": "r²SCAN, with Bader's analysis of the density", "program": "our DFT code", "known_error": "In our tests on over 100 crystals, our DFT code's and VASP's mean charges of an element differed by 0.01 e in the median, and by about 0.3 e at most, in perchlorates, where our DFT code's match a calculation with all the electrons."}, "notes": ["Sites are numbered by element in the order of the structure's list, and are given only where an element's atoms differ by 0.05 e or more.", "A Bader charge is not an oxidation state: in a salt it's usually smaller, and in an alloy it also counts how the atoms share the space.", "Our own script averages the atoms' charges, and gives any maximum of the density on a bond between two like atoms of a non-metal or metalloid to those atoms.", "Electrons between the atoms, as in an electride, count as an atom's unless the density has a maximum there."], "values": {"mean_charges_e": {"Ba": 1.02, "Zn": -0.85}, "charges_of_unlike_sites_e": {"Ba1": 1.13, "Ba2": 0.99, "Ba3": 0.99, "Zn1": -0.99, "Zn2": -0.91, "Zn3": -0.64}, "mean_basin_volumes_Å3": {"Ba": 34.7, "Zn": 31.9}}, "structure": {"cell": {"a": 4.653, "b": 30.112, "c": 5.214}, "sites": [["Ba", "2a", 0, 0, 0], ["Ba", "4i", 0, 0.3853, 0], ["Ba", "4j", 0, 0.1935, 0.5], ["Zn", "4i", 0, 0.2671, 0], ["Zn", "4j", 0, 0.0774, 0.5], ["Zn", "4j", 0, 0.4582, 0.5]], "relaxed_in": "r²SCAN", "starting_structure": "a calculated one from the Alexandria database"}, "ground_state": {"method": "r²SCAN", "program": "our DFT code", "energy_above_hull_meV_per_atom": 30, "magnetic_order": "none"}, "run_times": {"this_property": ["Our DFT code, r²SCAN single point with Bader charges (11 atoms, 384 k-points): 19 s on 16 vCPUs (AMD EPYC)."]}}